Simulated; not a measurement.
{"step": "CH3CCH2* + O* → CH3CCH* + OH*", "face": "Mo(110)", "about": "Part of a network of reactions for the thermal atomic layer deposition of Mo on itself. The slab was cut from the crystal at rev-vdW-DF2's lattice (a = 3.149 Å), and is 6.7 Å thick, with its lowest 50% of atoms held. In rev-vdW-DF2's tests of this slab with Cl, CO and an adatom, a finer k-mesh than the energies' moved an energy of adsorption by up to 0.03 eV (1.5%), a wider cell (where the site was the same) by 0.02 eV (0.8%), and more held layers by 0.02 eV (0.9%), where the percentages are of those energies' mean size. ", "method": "Plane-wave PAW DFT in our DFT code. rev-vdW-DF2 made the structures and vibrations, from starts that learned potentials proposed, and r²SCAN+rVV10, optB88-vdW and RPBE are single points on those structures. optB88-vdW is close kin to rev-vdW-DF2, so their agreement shows little, and RPBE has no dispersion, so it binds large fragments too weakly. A star marks what is adsorbed. Each fragment is alone in its cell on a clean face, where a film that grows is crowded and rough. Energies are electronic, with no zero-point energy unless they say so. The slab is Mo64, with its lowest 32 atoms held, in a cell of 1.12 nm² by 22.5 Å, with a dipole correction. Its k-mesh is 2×2 shifted for structures and 3×3 for energies, which are extrapolated from a Gaussian smearing of 0.2 eV. Each energy had a search for lower electronic states. rev-vdW-DF2's also tested for a magnet, and the other methods have spin only where it found one. Wavenumbers are with the slab held still, so by the reduced mass the stretch of a bond to one of its atoms is too low, by up to about half where that atom is much the lighter. Reactants and products are each at their lowest found, and apart, from runs that aren't among those timed here. Atoms count as bonded within 1.22 times the sum of their covalent radii plus 0.1 Å, and hollows of different stacking aren't told apart.", "search": "The learned potential PET-MAD began 18 scans and 40 guesses with the bonds half made, and refined the lowest, which it also tried at 24 other places. Another learned potential climbed from 32 copies of the lowest tops. DFT tried 2 of the lowest paths, and a lower one may exist. Moves between sites and conformers are taken to be faster than the step. One calculator jumped between all these structures, which is the likely cause of any warning on its trajectory's energy.", "known_errors": ["Against 15 barriers of small molecules on Ru, Rh, Ir and NiAl, derived from measurements (three are those of functionals that match molecular beams, one of them RPBE), the mean absolute error was 0.41 eV (46% of the mean size) in rev-vdW-DF2, 0.50 (55%) in r²SCAN+rVV10, 0.35 (39%) in optB88-vdW and 0.16 (18%) in RPBE. On average rev-vdW-DF2 put the 7 from the gas 0.56 eV (77%) too low, the 5 splittings on the surface 0.29 eV (31%) too low and the 3 recombinations 0.28 eV (22%) too high. In rev-vdW-DF2, 29 differences between them of over 0.2 eV (0.87 on average) were 58% off, and 86% had the right sign. So rev-vdW-DF2 missed our pass mark (0.2 eV and 25%, with differences under 50% off and 85% right in sign). RPBE met it. Trends between faces are barely tested. No measured case had a halogen, a precursor or a large ligand, or was on Mo or a silicide.", "A random 162 steps were searched again on PET-MAD alone, about three times as hard and from another seed. In rev-vdW-DF2 its top was over 0.1 eV lower (about 14% of a typical barrier) in 24, and that much higher in 11. Only 10 of the lower ones were converged saddles that lead to the products, and those were at most 0.5 eV lower.", "As a test of the program alone, VASP made r²SCAN+rVV10 single points on the same structures for 1099 steps of smaller fragments without spin. Its barriers differed from our DFT code's by a mean 0.004 eV (0.6% of their mean size), and by at most 0.03."], "outcome": "The top is a saddle that was converged on DFT's forces, with a negative curvature along its mode. DFT relaxations from its two sides gave the structures before and after it. Those could stop at 0.05 eV/Å, so either may be a shelf and no true minimum.", "top_above_the_reactants_eV": {"rev-vdW-DF2": 1.26, "r²SCAN+rVV10": 1.35, "optB88-vdW": 1.32, "RPBE": 1.24, "range": "0.11 eV, 9% of their mean size (0.09 eV without RPBE)"}, "reaction_energy_eV": {"rev-vdW-DF2": -0.06, "r²SCAN+rVV10": -0.12, "optB88-vdW": -0.06, "RPBE": -0.1, "range": "0.06 eV, of values near zero (0.06 eV without RPBE)", "signs": "agree"}, "rates": {"about": "By transition-state theory, at kT/h over the highest in free energy of the top and the two sides, with no tunnelling, diffusion or count of equivalent paths. Where two fragments meet, a constant is per site, and is to be multiplied by both coverages. The adsorbate's atoms vibrate harmonically on a rigid slab, with imaginary modes and those under 50 cm⁻¹ raised to that, which understates the entropy of what is loosely bound.", "°C": [200, 300, 400], "forward": {"rev-vdW-DF2_zero_point_change_to_the_top_eV": -0.12, "rev-vdW-DF2_prefactor_over_the_top_at_300_°C_per_s": "1.5e+13", "log10_rate_constant_per_s": {"rev-vdW-DF2": [0.9, 3.1, 4.7], "r²SCAN+rVV10": [0.0, 2.3, 4.0], "optB88-vdW": [0.3, 2.6, 4.3], "RPBE": [1.1, 3.3, 4.8], "range": [1.1, 1.0, 0.8], "range_without_RPBE": [0.9, 0.8, 0.7]}}, "backward": {"rev-vdW-DF2_zero_point_change_to_the_top_eV": -0.16, "rev-vdW-DF2_prefactor_over_the_top_at_300_°C_per_s": "9.4e+12", "log10_rate_constant_per_s": {"rev-vdW-DF2": [0.6, 2.8, 4.3], "r²SCAN+rVV10": [-1.0, 1.5, 3.2], "optB88-vdW": [0.0, 2.3, 3.9], "RPBE": [0.4, 2.6, 4.2], "range": [1.6, 1.3, 1.1], "range_without_RPBE": [1.6, 1.3, 1.1]}}}, "in_rev-vdW-DF2": {"apart": {"CH3CCH2*": "C to 2 Mo; H to 1 Mo; C to 3 Mo; C to 1 Mo", "O*": "O to 3 Mo", "CH3CCH*": "C to 3 Mo (×2)", "OH*": "O to 3 Mo"}, "along_the_path": {"before": {"eV_against_the_top_on_the_structures_mesh": -1.11, "parting_C1–H3_Å": 1.16, "forming_H3–O9_Å": 3.06, "bonded": "C to 2 Mo; H to 1 Mo; C to 3 Mo; O to 3 Mo"}, "top": {"eV_against_the_top_on_the_structures_mesh": 0.0, "parting_C1–H3_Å": 1.61, "forming_H3–O9_Å": 1.39, "bonded": "C to 3 Mo (×2); H to 1 Mo; O to 3 Mo"}, "after": {"eV_against_the_top_on_the_structures_mesh": -1.3, "parting_C1–H3_Å": 3.38, "forming_H3–O9_Å": 0.97, "bonded": "C to 3 Mo (×2); O to 3 Mo"}}, "at_the_top": {"bonds_to_the_slab_Å": {"C1–Mo(s)": [2.21, 2.26, 2.39], "H3–Mo(s)": [1.86], "C4–Mo(s)": [2.17, 2.25, 2.34], "O9–Mo(s)": [2.06, 2.14, 2.24]}, "own_bonds_Å": {"C1–H2": 1.1, "C1–C4": 1.47, "C4–C5": 1.52, "C5–H6": 1.1, "C5–H7": 1.1, "C5–H8": 1.1}, "bader_charge_e": -1.91, "bader_charges_e": {"C1": -0.64, "H2": 0.06, "H3": 0.26, "C4": -0.58, "C5": 0.02, "H6": 0.02, "H7": -0.0, "H8": 0.02, "O9": -1.06}, "work_function_eV": {"clean": 4.84, "with_it": 4.43}, "d_band_centre_of_the_bonded_atoms_when_clean_eV": -0.21, "largest_move_of_a_slab_atom_Å": 0.14, "wavenumbers_cm-1": "1484i 118 147 186 220 248 294 317 365 418 463 548 690 810 860 954 972 1100 1127 1339 1409 1412 1522 2897 2929 2955 2975", "structure_Å": "C1 0.00 0.00 1.63; H2 0.44 -0.23 2.61; H3 -0.81 -1.39 1.69; C4 -1.04 1.03 1.62; C5 -1.64 1.46 2.94; H6 -2.04 0.59 3.50; H7 -2.48 2.18 2.82; H8 -0.88 1.96 3.56; O9 -1.58 -2.50 1.40; Mo(s) -1.43 -0.69 0.08; Mo(s) 1.42 -0.75 0.04; Mo(s) 0.44 1.78 0.10; Mo(s) -2.30 1.86 0.06; Mo(s) -0.34 -3.38 0.02; Mo(s) -3.13 -3.21 0.09"}}, "run_times": ["a search for a fragment's poses with the learned potential PET-MAD (72 atoms): 437 s on 16 vCPUs (AMD EPYC).", "a search for a step's saddles with the learned potential PET-MAD (73 atoms): 1,131 s on 16 vCPUs (AMD EPYC).", "rev-vdW-DF2 search for a saddle and its ends in our DFT code, with the learned potential PET-MAD choosing the steps, 2 runs (73 atoms): 571 to 2,102 s each on 16 vCPUs (AMD EPYC).", "rev-vdW-DF2 relaxation of a slab in our DFT code (64 atoms): 29 s on 16 vCPUs (AMD EPYC).", "rev-vdW-DF2 single point on a slab in our DFT code, with a search for lower electronic states, 3 runs (64 to 73 atoms): 19 to 422 s each on 16 vCPUs (AMD EPYC).", "r²SCAN+rVV10 single point on a slab in our DFT code, with a search for lower electronic states, 2 runs (64 to 73 atoms): 123 to 205 s each on 16 vCPUs (AMD EPYC).", "optB88-vdW single point on a slab in our DFT code, with a search for lower electronic states, 2 runs (64 to 73 atoms): 37 to 63 s each on 16 vCPUs (AMD EPYC).", "RPBE single point on a slab in our DFT code, with a search for lower electronic states, 2 runs (64 to 73 atoms): 32 to 56 s each on 16 vCPUs (AMD EPYC).", "searches for saddles and their ends with a learned potential, and not DFT (73 atoms): 13 s on one shared H100.", "rev-vdW-DF2 force constants of an adsorbate by finite differences in our DFT code, 2 runs (73 atoms): 606 to 730 s each on 16 vCPUs (AMD EPYC)."]}